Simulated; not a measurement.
{"formula": "Ca2LaNbO6", "space_group": "R3", "property": "second-order optical susceptibility", "method": {"name": "r²SCAN perturbation theory to third order, for the electrons at low frequency with the ions held", "program": "The DFT code, with our own scripts for the figures over directions", "known_error": "In our tests on 17 crystals with gaps over 1.5 eV in r²SCAN, a main entry was typically 15% from the one measured with infrared light and at worst 3 times it, in NaNO₂, and small entries were far rougher."}, "notes": ["The response has local fields but no excitons, and keeps r²SCAN's own gap, which is about 4.3 eV on its k-mesh, though a mesh can miss the band edges.", "d is half of χ⁽²⁾, in Voigt's notation with x along a and z along c. Symmetry, and Kleinman's at low frequency, gives the entries that aren't listed, and all change sign in the inverted crystal.", "A powder's d is Kurtz and Perry's root mean square over orientations, which ignores phase matching. The largest d is a size, without its sign.", "The remaining notes are on the crystal's structure and ground state.", "The crystal lies 60 meV per atom above another structure of this formula, one built by analogy with a form of Ca₂NdNbO₆, in space group Pc.", "In a wide-gap oxide of Ti, V, Nb, Ta, Mo or W, the gap in r²SCAN is typically 0 to 15% below the measured edge of absorption, by our tests."], "structure": {"cell": {"a": 5.771, "c": 14.967}, "sites": [["Ca", "3a", 0, 0, 0], ["Ca", "3a", 0, 0, 0.4956], ["La", "3a", 0, 0, 0.2241], ["Nb", "3a", 0, 0, 0.71], ["O", "9b", 0.0163, 0.3926, 0.4383], ["O", "9b", 0.066, 0.6712, 0.2839]], "relaxed_in": "r²SCAN", "starting_structure": "a calculated one from the Alexandria database"}, "values": {"powder_d_pm_per_V": 4.09, "largest_d_with_pump_and_harmonic_polarised_alike_pm_per_V": 7.57, "light_polarised_for_that_d": "along c", "d_pm_per_V": {"d33": -7.57, "d22": 2.6, "d11": -1.81, "d31": -0.63}, "refractive_indices_for_light_polarised": {"across c": 2.053, "along c": 2.001}, "miller_ratio_pm_per_V": 0.131}, "ground_state": {"method": "r²SCAN", "program": "dft", "energy_above_hull_meV_per_atom": 60, "magnetic_order": "none"}, "notes_on_the_results": {"notes": ["Miller's ratio is the powder's d over the cube of the mean linear susceptibility. The run bounds its own numerical error at 0.01 pm/V in an entry of d."]}, "run_times": {"this_property": ["r²SCAN DFPT Raman tensors and χ⁽²⁾ with their ground state (10 atoms, 3×3×3 k-mesh, further k-points of its own for the field's response): 31 s on 16 vCPUs (AMD EPYC)."]}}